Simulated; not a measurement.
{"formula": "MnC10O2N8H8", "space_group": "P-1", "property": "lattice thermal conductivity", "of": {"temperature_K": 600}, "method": {"name": "the phonons' Boltzmann equation with three-phonon, four-phonon and isotope scattering but none by spins, and wave-like tunnelling between branches, on forces from r²SCAN+rVV10", "program": "The DFT code, phono3py 4.13 and FourPhonon 1.3, with our own scripts for the force constants", "known_error": "In our tests near 300 K, some in PBEsol, crystals that were too anharmonic for this method or had imaginary modes came out at 0.3 to 4 times the measured value."}, "notes": ["The forces are those of the antiferromagnetic state that was calculated, at 0 K. Heat that the spins carry is left out, and so is their scattering of phonons. That scattering would lower the lattice's part, above all where the spins are disordered. In our test at 300 K, MnF₂, MnO and MnTe, and NiO and Fe₂O₃ with a U, came out at 0.7 to 1.4 times their measured conductivities, but Cr₂O₃ at 3.4 times.", "An element's sites are numbered in the order in which the structure lists them.", "Wavevectors q are in the reciprocal axes of the conventional cell.", "The remaining notes are on the crystal's structure and ground state.", "Without a U, the gap in r²SCAN+rVV10 of a compound with moments on an open d shell can be several times too narrow.", "r²SCAN+rVV10 can choose the wrong magnetic order, or give one to a crystal that really has none."], "caution": "Some of these results are doubtful; see the notes after them.", "structure": {"cell": {"a": 6.227, "b": 7.045, "c": 7.578, "alpha": 70.08, "beta": 81.09, "gamma": 89.63}, "sites": [["Mn", "1a", 0, 0, 0], ["C", "2i", 0.136, 0.488, 0.3414], ["C", "2i", 0.1798, 0.3936, 0.522], ["C", "2i", 0.2569, 0.8792, 0.6408], ["C", "2i", 0.2786, 0.4841, 0.1678], ["C", "2i", 0.289, 0.915, 0.3266], ["O", "2i", 0.0968, 0.3122, 0.846], ["N", "2i", 0.0483, 0.4049, 0.6781], ["N", "2i", 0.1979, 0.9095, 0.7824], ["N", "2i", 0.2563, 0.977, 0.1695], ["N", "2i", 0.3382, 0.8319, 0.4947], ["H", "2i", 0.1881, 0.4283, 0.0813], ["H", "2i", 0.4136, 0.3879, 0.2064], ["H", "2i", 0.3234, 0.3082, 0.5487], ["H", "2i", 0.342, 0.6373, 0.081]], "relaxed_in": "r²SCAN+rVV10", "starting_structure": "a measured one from the Crystallography Open Database"}, "values": {"conductivity_W_per_m_K": null}, "ground_state": {"method": "r²SCAN+rVV10", "program": "dft", "energy_above_hull_meV_per_atom": 371, "magnetic_order": "antiferromagnetic"}, "notes_on_the_results": {"notes": ["The conductivity isn't settled, since the calculation gives its phonons a mean width of 54.9% of their frequencies, counting none as over 100%, which is too wide for the method, whose limit is 8%. That width may be the method's error, since the crystal has stiff bonds, with phonons up to 3210 cm⁻¹, and where such bonds swing, as in a molecular ion, this method can overstate four-phonon scattering. Without four-phonon scattering, whose calculated rates are unsure once they are so high, the mean width would be 5.1%. The fitted force constants give no imaginary phonon.", "Much of the heat would pass by tunnelling between modes, which this method overestimates in a crystal of weakly bound layers, chains or molecules. The solution itself came to 2.56 W/(m K), as a mean over directions. That and the figures below may be far off, and count as no values. In our tests, crystals that were too anharmonic mostly came out at 0.4 to 0.9 times their measured conductivities, but CuI at 4 times. The force constants were fitted to the forces in 70 randomly displaced supercells, with Born charges found by perturbation theory with PBEsol+U, on the crystal as relaxed in that, with a U of 3.9 eV on Mn.", "By direction, the solution came to 2.24 W/(m K) along a, 2.12 along b and 3.45 along c, and its principal values are 1.72, 2.25 and 3.71. The lowest lies 35° from the normal to b and c. The lowest isn't settled, since much of it is tunnelling between modes, which this method overestimates across weakly bound layers or chains.", "The heat capacity is 2.65 MJ/(m³ K). In displacements as large as classical thermal motion's, the cubic forces are 21% of the harmonic ones. The strongest bonds set that figure, which says little of a loosely held atom. Over all the modes, most of which carry little heat, the phonons' widths are on average 54.9% of their frequencies, and would be 5.1% without four-phonon scattering. Four-phonon collisions make 73% of the scattering of those that carry the heat.", "Half of the heat is carried by phonons below 42 cm⁻¹, and nine tenths below 130, in a spectrum that reaches 3210 and whose widest gap runs from 2297 to 3024. Half is carried by free paths of over 0.97 nm, in modes that hold 0.56% of the heat capacity. Half is carried by phonons that are faster than 2.2 km/s, and half by those that live longer than 0.42 ps. These medians follow whichever modes still carry the heat, so more scattering can raise them.", "By frequency, in steps of 50 cm⁻¹ from zero, the shares of the heat are 61, 26, 4, 1, 1, 2 and 0%, with 5% above 350. By branch, counted from the lowest at each wavevector, the first 6 carry 24, 25, 18, 4, 4 and 5%, and the other 81 together 20%.", "These are the 8 modes with the largest shares of the heat on this mesh of 175 wavevectors, each with its number of equivalent wavevectors, its frequency, speed and lifetime, and their joint share: branch 3 at q = (0, 1/5, 0), ×2, 41 cm⁻¹, 4.2 km/s, 1.0 ps, 7.7%; branch 1 at q = (1/7, 0, 0), ×2, 11 cm⁻¹, 2.7 km/s, 2.2 ps, 4.8%; branch 1 at q = (0, 1/5, 1/5), ×2, 21 cm⁻¹, 2.3 km/s, 1.6 ps, 3.4%; branch 2 at q = (0, 1/5, 1/5), ×2, 28 cm⁻¹, 2.5 km/s, 1.2 ps, 3.1%; branch 2 at q = (1/7, 0, 0), ×2, 16 cm⁻¹, 2.1 km/s, 2.2 ps, 2.9%; branch 7 at q = (0, 1/5, −1/5), ×2, 90 cm⁻¹, 4.6 km/s, 0.45 ps, 2.8%; branch 3 at q = (1/7, 0, 0), ×2, 28 cm⁻¹, 3.7 km/s, 0.52 ps, 2.2%; branch 2 at q = (−1/7, 1/5, 1/5), ×2, 36 cm⁻¹, 2.3 km/s, 1.2 ps, 2.0%. The modes nearest Γ also stand for the longer waves that the mesh misses, so their shares, and those of the lowest frequencies, depend on the mesh. The four-phonon rates are sampled at random, so the lifetime and share of a mode that is scattered mostly that way can be far off.", "It would be 16% higher without four-phonon scattering, the same with one isotope of each element, and the same by relaxation times. Tunnelling between modes gives 97% of it, or 2.5 W/(m K), which is left out of the shares of the heat above. In grains of 100 nm, whose walls scatter every phonon, it is 2.56 W/(m K), or 100% as much. That includes 2.5 W/(m K) of tunnelling, which was calculated again with the walls' scattering added to the modes' widths. Of the heat in those grains, tunnelling aside, half is carried below 42 cm⁻¹ and nine tenths below 136, and the lowest three branches carry 66%. Tunnelling isn't calculated again for the mean values without four-phonon scattering and with one isotope of each element, but is held at 2.5 W/(m K).", "By the fitted force constants, the lowest optical mode at Γ is 57 cm⁻¹, with 50% of its kinetic energy on N (27% on N2 and 18% on N3) and 37% on C (15% on C4); and the lowest mode of the waves that double the cell, at q = (1/2, 0, 0), is 25 cm⁻¹, with 35% of its kinetic energy on C, 33% on N (11% on N3) and 19% on Mn. Under 40 cm⁻¹ the fit can be off by tens of cm⁻¹, and can hide a weak instability. A mode can be low because its atoms are heavy, so these shares needn't show which atom is held most loosely.", "At 600 K its phonons are strongly damped. Heat then also shifts their frequencies, which is left out, and can change the value by a third or more. The widths and the four-phonon share may be too high, and the conductivity too low, since the crystal has stiff bonds, with phonons up to 3210 cm⁻¹, and where such bonds swing, as in a molecular ion, this method can overstate four-phonon scattering. Hydrogen's zero-point motion is large, and its effect on the force constants is left out. In our test, r²SCAN gave LiH 1.5 times its measured conductivity, and NaH 3 times a pressed pellet's.", "In its harmonic spectrum, by frozen waves, a mode at Γ or on the zone's boundary is too soft, beside the calculation's noise, to be sure of its frequency or that it's real.", "The remaining notes are on the crystal's structure and ground state.", "Its volume ends 7% smaller than in the measured structure from which it began. The calculation leaves out thermal and zero-point expansion."]}, "run_times": {"this_property": ["Drawing of randomly displaced supercells: 11 s on 4 vCPUs (Intel Xeon).", "r²SCAN+rVV10 single point, 74 runs (spin-polarised): from 30 s (174 atoms, 3 k-points) to 3.1 min (290 atoms, 2×2×2 k-mesh) on 16 vCPUs (AMD EPYC), summing to 86 min.", "PBEsol+U single point (58 atoms, 24 k-points, spin-polarised): 14 s on 16 vCPUs (AMD EPYC).", "PBEsol+U relaxation, 3 runs (58 atoms, spin-polarised): from 17 s (18 k-points, 2 steps) to 2.0 min (24 k-points, 19 steps) on 16 vCPUs (AMD EPYC), summing to 3.2 min.", "PBEsol+U single point with band energies, 3 runs (58 atoms, 75 k-points, spin-polarised): from 47 s (bands at 30 k-points) to 2.0 min (bands at 96 k-points) on 16 vCPUs (AMD EPYC), summing to 4.0 min.", "PBEsol+U DFPT permittivity and Born charges with their ground state (58 atoms, 24 k-points, further k-points of its own for the field's response, spin-polarised): 1.9 min on 16 vCPUs (AMD EPYC).", "phono3py and FourPhonon, phonon Boltzmann transport with three-phonon scattering and randomly sampled four-phonon processes, after a fit of force constants to given forces (29 atoms, 175 three-phonon q-points): 24 min on 32 vCPUs (AMD EPYC).", "Together these used 39 vCPU-hours."]}}